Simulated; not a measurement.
{"formula": "Cr2Pt9Ge", "space_group": "P4/mmm", "property": "relaxed structure and formation energy", "method": {"name": "r²SCAN", "program": "our DFT code", "known_error": "On magnetic metals in our tests, it missed measured formation enthalpies by 0.08 eV per atom and volumes by 2% on average. Its competing phases and elements may have used any of our builds. Put on one zero, their energies agreed within 0.13 meV per atom in nine of ten, but about one magnetic run in fifty ended in another state."}, "notes": ["A learned potential took the relaxation's first steps, and DFT finished it. No distortion of lower symmetry was looked for, except any that an order of spins or orbitals brings, so the crystal may be unstable against one.", "The values with spin–orbit coupling rest on a further run, with no atom moved and the spins started along c. All the others leave it out. In our tests on six compounds, our DFT code and VASP differed by 0.01 eV per atom on average in the coupling's effect on the formation energy.", "The hull is built from a list of measured and predicted phases of these elements, in the same method. Most of those were relaxed by a learned potential and then loosely by DFT, which in a few left the potential's cell as it was.", "In our tests the cohesive energies of 22 transition metals missed by 0.4 eV per atom on average, and a compound carries its elements' errors in proportion.", "The states at the Fermi level are averaged over about 0.1 eV.", "A label such as Pt1 counts that element's sites, in the structure's order.", "The formation energy is relative to antiferromagnetic bcc Cr, fcc Pt and diamond Ge.", "Our list of phases has no other structure of this formula, so none was compared.", "r²SCAN puts the magnetic metals Cr, Fe and Co too low in energy beside many of their compounds, so one that has been made can seem unstable, most of all where that element is among its competing phases. In our tests, the formation energies of CoSb, Co₂P, Zr₂Co, HfCo₂, FeGe, FeSi and Cr₃Si lay about 0.1 to 0.2 eV per atom above measured ones, but those of Pt's alloys with Cr or Fe (CrPt₃, FePt, FePt₃ and Fe₃Pt) lay about as far below.", "r²SCAN can give a metal moments that are too large, or that the real one lacks, and can choose the wrong order."], "caution": "Some of these results are doubtful; see the notes after them.", "values": {"formation_energy_eV_per_atom": -0.294, "energy_above_hull_meV_per_atom": 40, "cohesive_energy_eV_per_atom": 5.46, "band_gap_eV": 0.0, "states_at_fermi_level_per_eV_per_atom": 1.05, "unenhanced_sommerfeld_coefficient_mJ_per_K2_per_mol_of_atoms": 2.48, "density_g_per_cm3": 17.89, "volume_Å3_per_atom": 14.94, "magnetic_order": "ferromagnetic", "kind_of_order_is_decided_in_this_method": false, "net_moment_μB_per_formula_unit": 6.29, "formation_energy_with_spin_orbit_eV_per_atom": -0.275, "band_gap_with_spin_orbit_eV": 0.0, "states_at_fermi_level_with_spin_orbit_per_eV_per_atom": 0.97, "dimensions_of_bonding": 3, "is_polar": false, "nearest_neighbours_Å": {"Cr–Pt": 2.73, "Pt–Pt": 2.75, "Pt–Ge": 2.76}, "neighbours": {"Cr": "12 Pt (4 at 2.73, 4 at 2.76 and 4 at 2.78 Å) [cuboctahedron]", "Pt1": "4 Ge at 2.76 Å and 8 Pt at 2.78 Å [cuboctahedron]", "Pt2": "4 Cr at 2.73 Å and 8 Pt (4 at 2.76 and 4 at 2.77 Å) [cuboctahedron]", "Pt3": "8 Pt (4 at 2.75 and 4 at 2.77 Å) and 4 Cr at 2.76 Å [cuboctahedron]", "Pt4": "8 Pt (2 at 2.75, 4 at 2.76 and 2 at 2.78 Å), 2 Ge at 2.78 Å and 2 Cr at 2.78 Å [cuboctahedron]", "Ge": "12 Pt (4 at 2.76 and 8 at 2.78 Å) [cuboctahedron]"}, "shortest_distances_of_other_pairs_Å": {"Cr–Cr": 3.82, "Ge–Ge": 3.91, "Cr–Ge": 3.96}, "lowest_mixture_of_other_formulas": [{"formula": "CrPt3", "space_group": "Pm-3m", "share_of_atoms": 0.5, "formation_energy_eV_per_atom": -0.334, "structure_is_from": "the Materials Project"}, {"formula": "CrPt5", "space_group": "Cmmm", "share_of_atoms": 0.25, "formation_energy_eV_per_atom": -0.239, "structure_is_from": "Alexandria"}, {"formula": "Pt2Ge", "space_group": "I4/mmm", "share_of_atoms": 0.25, "formation_energy_eV_per_atom": -0.428, "structure_is_by_analogy": true}], "energy_above_that_mixture_meV_per_atom": 40}, "structure": {"cell": {"a": 3.908, "c": 11.739}, "sites": [["Cr", "2g", 0, 0, 0.3374], ["Pt", "1c", 0.5, 0.5, 0], ["Pt", "2e", 0, 0.5, 0.5], ["Pt", "2h", 0.5, 0.5, 0.3333], ["Pt", "4i", 0, 0.5, 0.1685], ["Ge", "1a", 0, 0, 0]], "relaxed_in": "r²SCAN", "before_relaxation": {"source": "a calculated one from the Alexandria database", "space_group": "P4/mmm", "cell": {"a": 3.928, "c": 11.859}, "sites": [["Cr", "2g", 0, 0, 0.3379], ["Pt", "1c", 0.5, 0.5, 0], ["Pt", "2e", 0, 0.5, 0.5], ["Pt", "2h", 0.5, 0.5, 0.3341], ["Pt", "4i", 0, 0.5, 0.1704], ["Ge", "1a", 0, 0, 0]]}}, "notes_on_the_results": {"notes": ["The magnetic order is undecided, since the lowest states are too close to rank with confidence."]}, "run_times": {"relaxation_and_ground_state": ["The learned potential PET-OMat, first guess at the structure, which DFT may not use (12 atoms): 11 s on 4 vCPUs (AMD EPYC).", "Our DFT code, r²SCAN single point, 6 runs (12 atoms, spin-polarised): from 15 s (50 k-points) to 31 s (243 k-points, light settings) on 4 vCPUs (AMD EPYC), summing to 2.1 min.", "Our DFT code, r²SCAN single point, 14 runs (spin-polarised): from 11 s (24 atoms, 100 k-points, light settings) to 69 s (48 atoms, 64 k-points, light settings) on 16 vCPUs (AMD EPYC), summing to 5.2 min.", "Our DFT code, r²SCAN relaxation (12 atoms, 196 k-points, spin-polarised, 5 steps): 16 s on 16 vCPUs (AMD EPYC).", "Our DFT code, r²SCAN single point with band energies (12 atoms, 648 k-points, bands at 126 k-points, spin-polarised): 33 s on 16 vCPUs (AMD EPYC).", "Our DFT code, r²SCAN single point with density of states (12 atoms, 128 k-points, 1,024-point k-mesh for the density of states, spin-polarised): 17 s on 16 vCPUs (Intel Xeon).", "Our DFT code, r²SCAN+SOC single point with density of states (12 atoms, 128 k-points, 1,024-point k-mesh for the density of states): 49 s on 16 vCPUs (AMD EPYC).", "Together these used 2.1 vCPU-hours."]}}